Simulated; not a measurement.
{"formula": "La2AgGa", "space_group": "P4/mmm", "property": "Bader charges", "method": {"name": "r²SCAN, with Bader's analysis of the density", "program": "our DFT code", "known_error": "In our tests on over 100 crystals, our DFT code's and VASP's mean charges of an element differed by 0.01 e in the median, and by about 0.3 e at most, in perchlorates, where our DFT code's match a calculation with all the electrons."}, "notes": ["A Bader charge is not an oxidation state: in a salt it's usually smaller, and in an alloy it also counts how the atoms share the space.", "Our own script averages the atoms' charges, and gives any maximum of the density on a bond between two like atoms of a non-metal or metalloid to those atoms.", "Electrons between the atoms, as in an electride, count as an atom's unless the density has a maximum there."], "caution": "The crystal's structure or ground state is in some doubt; see the notes after the results.", "values": {"mean_charges_e": {"La": 1.23, "Ag": -1.14, "Ga": -1.32}, "mean_basin_volumes_Å3": {"La": 25.0, "Ag": 29.9, "Ga": 29.1}}, "structure": {"cell": {"a": 3.738, "c": 7.796}, "sites": [["La", "2g", 0, 0, 0.2585], ["Ag", "1c", 0.5, 0.5, 0], ["Ga", "1d", 0.5, 0.5, 0.5]], "relaxed_in": "r²SCAN", "starting_structure": "a calculated one from the Alexandria database"}, "ground_state": {"method": "r²SCAN", "program": "our DFT code", "energy_above_hull_meV_per_atom": 24, "magnetic_order": "ferromagnetic"}, "notes_on_the_results": {"notes": ["The remaining notes are on the crystal's structure and ground state.", "DFT often gives a metal weak moments that the real one lacks, so this one's may not be real."]}, "run_times": {"this_property": ["Our DFT code, r²SCAN single point with Bader charges (4 atoms, 1,960 k-points, spin-polarised): 92 s on 4 vCPUs (AMD EPYC)."]}}